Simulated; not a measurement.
{"step": "AlCpI* → AlI* + (Cp)*", "abbreviations": {"Cp": "cyclopentadienyl, C5H5"}, "face": "IrAl(110)", "about": "Part of a network of reactions for the thermal atomic layer deposition of IrAl on itself. The slab was cut from the crystal at rev-vdW-DF2's lattice (a = 3.006 Å), and is 6.5 Å thick, with its lowest 50% of atoms held and Al and Ir outermost. In rev-vdW-DF2 it had the lowest surface energy, by only 1 to 3%, of 8 endings of 5 low-index faces that aren't polar, each in its smallest cell, at chemical potentials midway between those of the film's equilibria with its two neighbouring solids. In rev-vdW-DF2's tests of this slab with Cl, CO and an adatom, a finer k-mesh than the energies' moved an energy of adsorption by up to 0.04 eV (2.2%), a wider cell (where the site was the same) by 0.02 eV (1.0%), and more held layers by 0.08 eV (4.1%), where the percentages are of those energies' mean size.", "method": "Plane-wave PAW DFT in our DFT code. rev-vdW-DF2 made the structures and vibrations, from starts that learned potentials proposed, and r²SCAN+rVV10, optB88-vdW and RPBE are single points on those structures. optB88-vdW is close kin to rev-vdW-DF2, so their agreement shows little, and RPBE has no dispersion, so it binds large fragments too weakly. A star marks what is adsorbed. Each fragment is alone in its cell on a clean face, where a film that grows is crowded and rough. Energies are electronic, with no zero-point energy unless they say so. The slab is Al32Ir32, with its lowest 32 atoms held, in a cell of 1.02 nm² by 25 Å, with a dipole correction. Its k-mesh is 2×2 shifted for structures and 3×3 for energies, which are extrapolated from a Gaussian smearing of 0.2 eV. Each energy had a search for lower electronic states. rev-vdW-DF2's also tested for a magnet, and the other methods have spin only where it found one. Wavenumbers are with the slab held still, so by the reduced mass the stretch of a bond to one of its atoms is too low, by up to about half where that atom is much the lighter. Reactants and products are each at their lowest found, and apart, from runs that aren't among those timed here. Atoms count as bonded within 1.22 times the sum of their covalent radii plus 0.1 Å, and hollows of different stacking aren't told apart.", "search": "The learned potential PET-MAD began 32 scans, and refined the lowest. Another learned potential climbed from 32 copies of the lowest tops. DFT tried 2 of the lowest paths, and a lower one may exist. Moves between sites and conformers are taken to be faster than the step. One calculator jumped between all these structures, which is the likely cause of any warning on its trajectory's energy.", "known_errors": ["Against 15 barriers of small molecules on Ru, Rh, Ir and NiAl, derived from measurements (three are those of functionals that match molecular beams, one of them RPBE), the mean absolute error was 0.41 eV (46% of the mean size) in rev-vdW-DF2, 0.50 (55%) in r²SCAN+rVV10, 0.35 (39%) in optB88-vdW and 0.16 (18%) in RPBE. On average rev-vdW-DF2 put the 7 from the gas 0.56 eV (77%) too low, the 5 splittings on the surface 0.29 eV (31%) too low and the 3 recombinations 0.28 eV (22%) too high. In rev-vdW-DF2, 29 differences between them of over 0.2 eV (0.87 on average) were 58% off, and 86% had the right sign. So rev-vdW-DF2 missed our pass mark (0.2 eV and 25%, with differences under 50% off and 85% right in sign). RPBE met it. Trends between faces are barely tested. No measured case had a halogen, a precursor or a large ligand, or was on Mo or a silicide.", "In all 26 whole reactions that were checked against tabulated enthalpies (of metal halides, carbonyls and RuO₄), all four methods put the way from the gaseous precursor to the film too far uphill, by a mean 1.6 to 1.9 eV a molecule (47% to 57% of the mean size). Their spread doesn't show this error, and how it's shared among the steps is unknown.", "A random 162 steps were searched again on PET-MAD alone, about three times as hard and from another seed. In rev-vdW-DF2 its top was over 0.1 eV lower (about 14% of a typical barrier) in 24, and that much higher in 11. Only 10 of the lower ones were converged saddles that lead to the products, and those were at most 0.5 eV lower.", "As a test of the program alone, VASP made r²SCAN+rVV10 single points on the same structures for 1099 steps of smaller fragments without spin. Its barriers differed from our DFT code's by a mean 0.004 eV (0.6% of their mean size), and by at most 0.03."], "outcome": "The top is a saddle that was converged on DFT's forces, with a negative curvature along its mode. DFT relaxations from its two sides gave the structures before and after it. Those could stop at 0.05 eV/Å, so either may be a shelf and no true minimum. It's the highest point of a path of several stages, not all of which DFT followed. An earlier saddle, 0.41 eV lower in rev-vdW-DF2, changes how the reactants are bound, and this top is from a further search that began beyond it.", "top_above_the_reactants_eV": {"r²SCAN+rVV10": 1.04, "optB88-vdW": 0.81, "RPBE": 0.84}, "reaction_energy_eV": {"rev-vdW-DF2": 0.22, "r²SCAN+rVV10": 0.35, "optB88-vdW": 0.14, "RPBE": 0.03, "range": "0.32 eV, 173% of their mean size (0.21 eV without RPBE)", "signs": "too near zero to tell"}, "rates": {"about": "By transition-state theory, at kT/h over the highest in free energy of the top and the two sides, with no tunnelling, diffusion or count of equivalent paths. Where two fragments meet, a constant is per site, and is to be multiplied by both coverages. The adsorbate's atoms vibrate harmonically on a rigid slab, with imaginary modes and those under 50 cm⁻¹ raised to that, which understates the entropy of what is loosely bound.", "°C": [200, 300, 400], "forward": {"rev-vdW-DF2_zero_point_change_to_the_top_eV": -0.05, "rev-vdW-DF2_prefactor_over_the_top_at_300_°C_per_s": "1.0e+14", "log10_rate_constant_per_s": {"rev-vdW-DF2": [4.9, 6.6, 7.8], "r²SCAN+rVV10": [3.3, 5.3, 6.7], "optB88-vdW": [5.8, 7.3, 8.4], "RPBE": [5.4, 7.0, 8.1], "range": [2.5, 2.0, 1.7], "range_without_RPBE": [2.5, 2.0, 1.7]}}, "backward": {"rev-vdW-DF2_zero_point_change_to_the_top_eV": -0.05, "rev-vdW-DF2_prefactor_over_the_top_at_300_°C_per_s": "1.6e+13", "log10_rate_constant_per_s": {"rev-vdW-DF2": [6.4, 7.7, 8.5], "r²SCAN+rVV10": [6.3, 7.5, 8.4], "optB88-vdW": [6.5, 7.8, 8.6], "RPBE": [5.0, 6.4, 7.5], "range": [1.5, 1.4, 1.1], "range_without_RPBE": [0.2, 0.3, 0.2]}}}, "in_rev-vdW-DF2": {"apart": {"AlCpI*": "Al to 2 Al and 2 Ir; C to 1 Ir (×4); C to 1 Al", "AlI*": "Al to 2 Al and 2 Ir", "(Cp)*": "C to 1 Ir (×3); C to 1 Al"}, "along_the_path": {"before": {"eV_against_the_top_on_the_structures_mesh": -0.82, "parting_Al1–C10_Å": 2.17, "bonded": "Al to 2 Al and 2 Ir; C to 1 Ir (×4); C to 1 Al"}, "top": {"eV_against_the_top_on_the_structures_mesh": 0.0, "parting_Al1–C10_Å": 3.27, "bonded": "Al to 2 Al and 2 Ir; C to 1 Ir (×2); C to 1 Al (×2)"}, "after": {"eV_against_the_top_on_the_structures_mesh": -0.64, "parting_Al1–C10_Å": 3.83, "bonded": "Al to 2 Al and 2 Ir; C to 1 Ir (×3); C to 1 Al"}}, "at_the_top": {"bonds_to_the_slab_Å": {"Al1–Ir(s)": [2.43, 2.44], "Al1–Al(s)": [2.78, 2.88], "C2–Ir(s)": [2.34], "C6–Al(s)": [2.52], "C8–Ir(s)": [2.32], "C10–Al(s)": [2.35]}, "own_bonds_Å": {"C2–C4": 1.45, "C4–C6": 1.43, "C6–C8": 1.44, "C2–C10": 1.46, "C8–C10": 1.46, "Al1–I12": 2.51}, "bader_charge_e": 0.58, "bader_charges_e": {"Al1": 1.79, "C2": -0.1, "C4": -0.11, "C6": -0.19, "C8": -0.1, "C10": -0.31, "I12": -0.71}, "work_function_eV": {"clean": 5.22, "with_it": 4.72}, "d_band_centre_of_the_bonded_atoms_when_clean_eV": -1.69, "largest_move_of_a_slab_atom_Å": 0.14, "wavenumbers_cm-1": "165i 23 28 45 105 118 129 166 186 202 270 453 533 552 644 715 771 787 798 849 873 943 961 1021 1029 1042 1216 1272 1301 1352 1355 3034 3097 3101 3108 3122", "structure_Å": "Al1 0.00 0.00 1.74; C2 2.47 -3.16 2.08; H3 1.54 -3.59 2.46; C4 3.74 -3.85 2.16; H5 3.87 -4.89 2.41; C6 4.78 -2.87 2.21; H7 5.83 -3.07 2.43; C8 4.19 -1.56 2.12; H9 4.67 -0.67 2.53; C10 2.75 -1.73 2.11; H11 2.13 -1.03 2.68; I12 -0.16 0.14 4.24; Al(s) -1.69 1.20 -0.12; Al(s) 1.87 -1.31 -0.02; Ir(s) -0.74 -1.30 -0.18; Ir(s) 0.98 1.15 -0.18; Ir(s) 2.71 -3.81 -0.15; Al(s) 5.35 -3.79 -0.07; Ir(s) 4.49 -1.30 -0.17"}}, "doubts": ["Some of these results are doubtful; see the notes after them."], "notes_on_the_results": {"doubts": ["AlCpI* has a ring that lies on the slab, and holds its Al by only one carbon, so it's well on the way to splitting."]}, "run_times": ["a search for a fragment's poses with the learned potential PET-MAD (76 atoms): 521 s on 16 vCPUs (AMD EPYC).", "a search for a step's saddles with the learned potential PET-MAD, 2 runs (76 atoms): 524 to 1,191 s each on 16 vCPUs (AMD EPYC, Intel Xeon).", "rev-vdW-DF2 search for a saddle and its ends in our DFT code, with the learned potential PET-MAD choosing the steps, 3 runs (76 atoms): 630 to 2,072 s each on 16 vCPUs (AMD EPYC, Intel Xeon).", "rev-vdW-DF2 relaxation of a slab in our DFT code (64 atoms): 18 s on 16 vCPUs (AMD EPYC).", "rev-vdW-DF2 single point on a slab in our DFT code, with a search for lower electronic states, 3 runs (64 to 76 atoms): 13 to 462 s each on 16 vCPUs (AMD EPYC).", "r²SCAN+rVV10 single point on a slab in our DFT code, with a search for lower electronic states, 2 runs (64 to 76 atoms): 79 to 205 s each on 16 vCPUs (AMD EPYC).", "optB88-vdW single point on a slab in our DFT code, with a search for lower electronic states, 2 runs (64 to 76 atoms): 30 to 66 s each on 16 vCPUs (AMD EPYC, Intel Xeon).", "RPBE single point on a slab in our DFT code, with a search for lower electronic states, 2 runs (64 to 76 atoms): 19 to 64 s each on 16 vCPUs (AMD EPYC, Intel Xeon).", "searches for saddles and their ends with a learned potential, and not DFT (76 atoms): 30 s on one shared H100.", "rev-vdW-DF2 force constants of an adsorbate by finite differences in our DFT code, 2 runs (76 atoms): 415 to 607 s each on 16 vCPUs (AMD EPYC, Intel Xeon)."]}